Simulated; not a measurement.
{"formula": "Tl2PbNp3O12", "space_group": "C2/m", "property": "Bader charges", "method": {"name": "r²SCAN+U (U = 1 eV on Np), with Bader's analysis of the density", "program": "our DFT code", "known_error": "In our tests on over 100 crystals, our DFT code's and VASP's mean charges of an element differed by 0.01 e in the median, and by about 0.3 e at most, in perchlorates, where our DFT code's match a calculation with all the electrons."}, "notes": ["Sites are numbered by element in the order of the structure's list, and are given only where an element's atoms differ by 0.05 e or more.", "A Bader charge is not an oxidation state: in a salt it's usually smaller, and in an alloy it also counts how the atoms share the space.", "Our own script averages the atoms' charges, and gives any maximum of the density on a bond between two like atoms of a non-metal or metalloid to those atoms.", "The values leave out spin–orbit coupling.", "The remaining notes are on the crystal's structure and ground state.", "The ground state's moments on neptunium are the spins alone, without the orbital moments that spin–orbit coupling brings. The real moments on neptunium, and their order, may be quite different, or they may vanish.", "The ground state's two gaps alone don't show whether spin–orbit coupling has inverted the bands.", "With spin–orbit coupling a gap in r²SCAN+U is usually too narrow, unless the bands are inverted, so it needn't be nearer the real one than the gap without.", "r²SCAN+U can choose the wrong magnetic order, or give one to a crystal that really has none.", "With a U, an order of the f orbitals can distort a crystal far more than it really does."], "caution": "The crystal's structure or ground state is in some doubt; see the notes after the results.", "structure": {"cell": {"a": 11.917, "b": 8.087, "c": 7.138, "beta": 116.2}, "sites": [["Tl", "4i", 0.3813, 0, 0.5884], ["Pb", "2a", 0, 0, 0], ["Np", "2c", 0, 0, 0.5], ["Np", "4e", 0.25, 0.25, 0], ["O", "4i", 0.1353, 0, 0.4401], ["O", "4i", 0.2556, 0, 0.1063], ["O", "8j", 0.0818, 0.1863, 0.7479], ["O", "8j", 0.16, 0.2993, 0.1438]], "relaxed_in": "r²SCAN+U (U = 1 eV on Np)", "starting_structure": "a calculated one from the Alexandria database"}, "values": {"mean_charges_e": {"Tl": 0.85, "Pb": 1.5, "Np": 2.93, "O": -1.0}, "charges_of_unlike_sites_e": {"Np1": 2.86, "Np2": 2.97, "O1": -0.96, "O2": -1.08, "O3": -1.08, "O4": -0.89}, "mean_basin_volumes_Å3": {"Tl": 31.1, "Pb": 20.6, "Np": 13.7, "O": 15.4}}, "ground_state": {"method": "r²SCAN+U", "program": "our DFT code", "energy_above_hull_meV_per_atom": 115, "magnetic_order": "ferromagnetic", "kind_of_order_is_decided_in_this_method": false}, "notes_on_the_results": {"notes": ["The remaining notes are on the crystal's structure and ground state.", "The crystal's relaxation began in space group R-3m with 18 atoms in the primitive cell, and didn't keep that symmetry.", "The magnetic order is undecided, since the lowest states are too close to rank with confidence. The spins lie 7.1 Å or more apart and hardly couple, so they would be paramagnetic at all but the lowest temperatures."]}, "run_times": {"this_property": ["Our DFT code, r²SCAN+U single point with Bader charges (18 atoms, 144 k-points, spin-polarised): 92 s on 16 vCPUs (Intel Xeon)."]}}